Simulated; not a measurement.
{"property": "core-level binding energies and their shifts (XPS)", "surface": "amorphous SiO₂ with 4.1 OH per nm²", "species": "Ta(NMe2)5 (pentakis(dimethylamido)tantalum), adsorbed whole. No atom of it is within bonding distance of the surface. It accepts 1 hydrogen bond.", "structure_from": "r²SCAN+rVV10 in our DFT code relaxed it, after a search with a learned potential. It's the lowest structure found in which the adsorbate stays whole, but the search also met a lower product of a reaction. In that functional it lies at -1.18 eV from the clean slab and the free adsorbate.", "series": ["Core levels after adsorption of compounds of Ta on amorphous SiO₂ with 4.1 OH per nm², changing the ligands", "Core levels after adsorption of Ta(NMe2)5 on hydroxylated amorphous oxides, changing the oxide", "Core levels after adsorption of Ta(NMe2)5 on hydroxylated SiO₂, changing its form and face", "Core levels after adsorption of Ta(NMe2)5 on the metals, nitrides and oxides that meet in selective deposition, changing the surface", "Core levels after adsorption of Ta(NMe2)5 on amorphous SiO₂, changing how the surface is ended"], "slab": "The slab was cut from a glass that the learned potential PET-MAD-S 1.6 quenched from the melt, and that r²SCAN+rVV10 relaxed to zero stress. Its lower part is held, and the cut bonds there are capped with H or OH. That potential chose which silanols to condense, and annealed the top, and r²SCAN+rVV10 then chose among several forms. Here its cell has 60 O, 29 Si, 42 H, Ta, 10 C and 5 N in all, on 1.45 nm², which makes 0.69 of the added species per nm². This is one patch of 1.5 nm² of one glass, whose sites differ from each other and from other patches'. It has strained small rings, and hollows about 5 Å deep. The clean face is metastable, as a rearranged form of a slab of 101 atoms lies about 1.6 eV lower in r²SCAN+rVV10.", "definition": "A binding energy is the energy that takes one electron out of that atom's core shell, with the other electrons relaxed and the nuclei held, as in the main line of an X-ray photoelectron spectrum (XPS). It counts from the clean face's vacuum level, with the substrate's own lines held where they are on the clean face, as spectra are aligned in practice. A measured spectrum counts from the sample's Fermi level, and so lies several eV lower, so it's the distances between the lines here, the substrate's included, that compare with one. A shift is this line less the other, so that a positive one is a higher binding energy. Its initial-state part is the change in the depth of the shell's Kohn–Sham level without a hole, and its final-state part is the rest, which is negative where the hole is better screened. Satellites, multiplets and vibrations are left out.", "method": "Plane-wave PAW DFT in VASP 6.6.1, in r²SCAN, HSE06 and PBEsol, all on that one structure, with a cutoff of 450 eV, real-space projectors, Gaussian smearing of 0.05 eV, the Γ point, and the Coulomb kernel cut off across the vacuum. The PAW files are O, Si_GW, H, Ta_pv, C and N_GW. Each energy is the difference of two self-consistent total energies, with and without the hole (ΔSCF). The hole is spherical and has no spin, and the rest of the core is frozen. The runs have no spin. The electron leaves the slab. Our own classical correction turns the thin slab, with a hole in every cell, into a thick solid with one hole. It treats the hole as a charge in a layered dielectric (after Komsa and Pasquarello, Phys. Rev. Lett. 110, 095505, 2013), whose permittivity is the slab's own answer to a field in r²SCAN. With a hole the bands' fillings are held, with few or no empty bands, so VASP's warnings of too few bands and of their order are expected. The energy is minimised until a step gains under 3 meV, or for at most 16 steps (twice, if those still gain over 30), in PBEsol from the ground state's orbitals, and then in each other functional from the last one's. That aims at the state which grows out of the ground state, though where the hole pulls an empty level down, electrons can drift into it. Charges are Bader's, from critic2, and count the hole's own. They're only a rough guide to a shift, since a hole makes its atom's basin swell, and the border between two atoms of one element moves easily. So a species' gain of Bader electrons overstates what the hole draws from the slab, most of all where its atom is bonded to the surface. A bond here is a distance within about 0.4 Å of the sum of two covalent radii.", "scale": "The calculation gives only differences, so each functional is made to match one measured line of each element, which no shift depends on: Ta 4f7/2 at 21.6 eV from the Fermi level in tantalum (as given by the X-Ray Data Booklet), with HSE06 made to match r²SCAN on TaCl5 gas instead; N 1s at 405.52 eV in NH3 gas (as given by Jana and Herbert, 2023); C 1s at 290.84 eV in CH4 gas (as given by Wang and Chong, 2025); O 1s at 539.9 eV in H2O gas (as given by Ozaki et al., 2016); Si 2p3/2 at 107.1 eV in SiH4 gas (our estimate from the 107.3 eV that Ozaki et al., 2016 give for Si 2p, which we take for the doublet's centre). ", "known_errors": "Our lab check was on OH, water and small molecules on oxides, half of them on TiO₂. r²SCAN missed 14 measured shifts between two lines of one element in one sample by 0.30 eV on average, or 11% of their mean size (HSE06 by 0.31 eV and PBEsol by 0.29 eV), and by 1.1 at most, and had the right sign in 14 of the 14 of 0.2 eV or more. It missed 4 distances between lines of unlike elements by 0.34 eV on average, or 0.16% (HSE06 by 0.26 eV and PBEsol by 0.53 eV), and by 0.5 at most. That met our own marks. It had no case like this one, with such a species on this sort of substrate, so these values' errors may be larger. A transition metal's own line in a compound is less sure: r²SCAN missed 6 measured shifts of Ti, Cr, Fe and Co between gases by 0.45 eV on average, or 18% (HSE06 by 0.30 eV). The scale of Ta is set in a metallic crystal, and carries over to other materials less well. On such scales r²SCAN's binding energies of gases were off from measurements by -0.1 to +0.1 eV for Sn, -1.2 to -0.3 eV for Ti, -1.1 to -0.3 eV for Cr, +0.3 to +0.4 eV for Fe and +0.2 to +0.9 eV for Co (at most 0.3%), and no other element was tested. A distance between such a line and another element's has that error too, and shifts between like compounds should be surer. On the molecules by which we chose the PAW files, r²SCAN's shifts differed on average from those of all-electron PySCF, whose whole core relaxes, by 0.19 eV for Ta (6%; 3 molecules; 0.07 eV in the final-state part alone), 0.04 eV for N (1%; 8 molecules; 0.02 eV in the final-state part alone), 0.05 eV for C (1%; 10 molecules; 0.03 eV in the final-state part alone), 0.03 eV for O (2%; 8 molecules; 0.05 eV in the final-state part alone) and 0.18 eV for Si (7%; 6 molecules; 0.11 eV in the final-state part alone). In tests on a few insulators and semiconductors, a line moved by 0.03 eV on average and 0.16 at most with the holes twice as far apart, at the same coverage (21 holes, in PBEsol); by 0.03 eV on average and 0.10 at most with a thicker slab (9 holes, in PBEsol); by 0.01 eV on average and 0.08 at most with a finer k-mesh (15 holes, in PBEsol); by 0.03 eV on average and 0.13 at most with a cutoff of 600 eV and exact projectors (9 holes, in r²SCAN). Between our thin slabs of one compound, the distance of the substrate's own lines from each other varies by up to about 0.4 eV (0.7 in SrTiO₃). No shift of a surface species from a free molecule was checked against measurements, and such a one also has the error of the face's vacuum level. The lines are for this coverage, and include the field of the species in the other cells. In three PBEsol tests outside metals, a quarter of the coverage moved a line by 0.14 to 0.37 eV, or 14 to 27% of the species' change to the vacuum level. A line also depends on its structure: bonds 0.02 Å shorter moved one molecule's Hf 4f by 0.22 eV.", "substrate": {"about": "Its own lines are of a hole on one atom near the clean slab's middle, which is only 5 Å under its outermost atoms, moved by their initial-state shifts to the mean of that element's atoms there.", "binding_energy_eV": {"Si 2p3/2": {"r²SCAN": 108.86, "HSE06": 108.91, "PBEsol": 108.59}, "O 1s": {"r²SCAN": 538.2, "HSE06": 538.17, "PBEsol": 538.16}}, "standard_deviation_of_those_atoms'_levels_in_r²SCAN_eV": {"Si": 0.18, "O": 0.16}, "electronic_permittivity_in_the_slab's_middle_in_r²SCAN": 2.3, "change_of_the_vacuum_level_from_the_clean_face's_in_r²SCAN_eV": -0.42}, "lines": [{"line": "Ta 4f7/2", "atom": "Ta1", "which_is": "Ta in Ta(NMe2)5 (which has no bond to the surface), bonded to 5 N", "atoms_like_it_with_itself": 1, "bond_lengths_ang": {"N": [2.01, 2.02, 2.02, 2.04, 2.06]}, "height_over_the_clean_face's_outermost_heavy_atom_ang": 1.6, "binding_energy_eV": {"r²SCAN": 29.46, "HSE06": 29.4, "PBEsol": 28.94}, "shifts": [{"from": "free Ta(NMe2)5's Ta bonded to 5 N", "eV": {"r²SCAN": 0.08, "HSE06": 0.06, "PBEsol": 0.04}, "initial-state_part_in_r²SCAN_eV": 0.67, "final-state_part_in_r²SCAN_eV": -0.59}], "in_r²SCAN": {"bader_charge_without_and_with_the_hole_e": [2.53, 2.23], "species'_gain_of_bader_electrons_with_the_hole": 0.06, "correction_for_the_hole's_images_already_included_eV": 2.52}}, {"line": "N 1s", "atom": "N2", "which_is": "N in Ta(NMe2)5 (which has no bond to the surface), bonded to 2 C and Ta", "atoms_like_it_with_itself": 4, "bond_lengths_ang": {"C": [1.45, 1.45], "Ta": [2.02]}, "height_over_the_clean_face's_outermost_heavy_atom_ang": 1.2, "binding_energy_eV": {"r²SCAN": 402.75, "HSE06": 402.78, "PBEsol": 402.89}, "shifts": [{"from": "free Ta(NMe2)5's N bonded to 2 C and Ta (the mean of 4 such atoms, at 402.77 eV in r²SCAN, which lie from 402.74 to 402.81)", "eV": {"r²SCAN": -0.03, "HSE06": -0.05, "PBEsol": -0.06}, "initial-state_part_in_r²SCAN_eV": 0.65, "final-state_part_in_r²SCAN_eV": -0.68}], "in_r²SCAN": {"bader_charge_without_and_with_the_hole_e": [-1.24, -1.18], "species'_gain_of_bader_electrons_with_the_hole": 0.05, "range_of_the_like_atoms'_initial-state_shifts_from_this_one_eV": [-0.06, 0.05], "correction_for_the_hole's_images_already_included_eV": 2.5}}, {"line": "N 1s", "atom": "N3", "which_is": "N in Ta(NMe2)5 (which has no bond to the surface), bonded to 2 C and Ta", "atoms_like_it_with_itself": 1, "bond_lengths_ang": {"C": [1.47, 1.47], "Ta": [2.06]}, "hydrogen_bonds": ["accepted from O, 1.68 Å from the H"], "height_over_the_clean_face's_outermost_heavy_atom_ang": 1.8, "binding_energy_eV": {"r²SCAN": 403.7, "HSE06": 403.77, "PBEsol": 403.8}, "shifts": [{"from": "free Ta(NMe2)5's N bonded to 2 C and Ta (the one at 403.32 eV in r²SCAN, 1.45, 1.45 and 1.98 Å from its heavy neighbours)", "eV": {"r²SCAN": 0.38, "HSE06": 0.39, "PBEsol": 0.34}, "initial-state_part_in_r²SCAN_eV": 0.88, "final-state_part_in_r²SCAN_eV": -0.5}], "in_r²SCAN": {"bader_charge_without_and_with_the_hole_e": [-1.28, -1.2], "species'_gain_of_bader_electrons_with_the_hole": 0.1, "correction_for_the_hole's_images_already_included_eV": 2.53}}, {"line": "C 1s", "atom": "C4", "which_is": "C in Ta(NMe2)5 (which has no bond to the surface), bonded to 3 H and N", "atoms_like_it_with_itself": 10, "bond_lengths_ang": {"H": [1.09, 1.1, 1.1], "N": [1.45]}, "height_over_the_clean_face's_outermost_heavy_atom_ang": 3.1, "binding_energy_eV": {"r²SCAN": 290.55, "HSE06": 290.56, "PBEsol": 290.49}, "shifts": [{"from": "free Ta(NMe2)5's C bonded to 3 H and N", "eV": {"r²SCAN": -0.05, "HSE06": -0.05, "PBEsol": -0.08}, "initial-state_part_in_r²SCAN_eV": 0.54, "final-state_part_in_r²SCAN_eV": -0.59}], "in_r²SCAN": {"bader_charge_without_and_with_the_hole_e": [0.29, -0.74], "species'_gain_of_bader_electrons_with_the_hole": 0.05, "range_of_the_like_atoms'_initial-state_shifts_from_this_one_eV": [-0.25, 0.41], "correction_for_the_hole's_images_already_included_eV": 2.61}}], "agreement_of_the_functionals": {"shifts_whose_sign_they_agree_on": 1, "shifts_whose_sign_they_disagree_on": 0, "other_shifts_within_0.1_eV_of_zero_in_one_or_more": 3, "their_mean_span": "0.04 eV, or 29% of the shifts' mean size"}, "structure": {"about": "In Å, with z along the outward normal. The atoms with lines are numbered, and the rest of the species and the slab's nearest atoms follow.", "cell_ang": [[12.048, 0.0, 0.0], [-0.184, 12.041, 0.0], [0.0, 0.0, 26.0]], "atoms": ["Ta1 0.00 0.00 0.00", "N2 1.31 1.49 -0.37", "N3 -1.82 0.94 0.22", "C4 -0.97 -2.51 1.44", "C 0.99 1.05 2.66", "N 0.89 -0.12 1.82", "C 1.71 -1.19 2.35", "H 2.04 1.36 2.81", "H 0.46 1.90 2.22", "H 0.57 0.85 3.65", "H 1.69 -2.06 1.70", "H 1.38 -1.49 3.36", "H 2.76 -0.87 2.45", "C 1.00 2.41 -1.45", "C 2.69 1.65 0.04", "H 1.13 3.45 -1.11", "H -0.03 2.29 -1.78", "H 1.65 2.27 -2.32", "H 2.97 0.90 0.77", "H 2.87 2.65 0.46", "H 3.37 1.55 -0.82", "C 0.16 -3.11 -0.55", "N -0.36 -2.00 0.22", "H 0.66 -2.76 -1.45", "H -0.64 -3.82 -0.83", "H 0.89 -3.69 0.03", "H -1.88 -3.08 1.20", "H -1.25 -1.70 2.11", "H -0.30 -3.19 1.99", "C -1.86 2.30 0.79", "C -2.95 0.16 0.74", "H -1.03 2.90 0.41", "H -1.81 2.28 1.89", "H -2.79 2.80 0.51", "H -3.89 0.67 0.51", "H -2.98 -0.83 0.28", "H -2.90 0.04 1.83", "C -1.07 -1.00 -2.55", "N 0.12 -0.41 -1.97", "C 1.27 -0.49 -2.84", "H -1.90 -0.98 -1.84", "H -1.40 -0.44 -3.43", "H -0.90 -2.04 -2.87", "H 1.48 -1.53 -3.14", "H 1.13 0.09 -3.76", "H 2.16 -0.11 -2.32", "H -2.55 1.31 -1.24", "H -14.37 -15.04 -1.83", "O -12.56 -11.18 -5.24", "O -15.33 -14.96 -1.87", "H -6.86 -0.06 -1.74", "O -12.31 -8.59 -4.13", "O -3.24 1.53 -1.96", "Si -12.98 -12.47 -6.17", "O -12.32 -13.86 -5.62", "O -8.27 -3.02 -2.84", "H -5.07 1.13 -1.94", "O -14.09 -8.04 -2.37", "O -7.21 -0.97 -1.63", "O -7.30 3.56 -2.39", "O -15.60 -13.99 -4.37", "O -5.99 1.29 -2.22", "O -11.33 -16.19 -4.53", "O -14.60 -12.52 -6.22", "Si -13.11 -7.33 -3.44", "Si -12.27 -15.50 -5.67", "O -12.00 -6.28 -2.93", "O -9.71 -5.12 -2.86", "Si -13.10 -9.65 -5.09", "O -14.59 -9.66 -4.45"]}, "run_times": ["the ground state of a slab in VASP, in PBEsol and then r²SCAN and then HSE06, with its answer to a field (147 atoms): 1,821 s on 16 vCPUs (Intel Xeon).", "a core hole of a slab in VASP, in PBEsol and then r²SCAN and then HSE06, 4 runs (147 atoms): 693 to 1,183 s each on 16 vCPUs (AMD EPYC, Intel Xeon)."]}